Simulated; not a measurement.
{"formula": "Li2NiO2", "space_group": "P-3m1", "property": "orbital make-up of the electronic states", "method": {"name": "r²SCAN+U (U = 2.4 eV on Ni), with Löwdin's projections of the states", "program": "our DFT code", "known_error": "In our tests on eleven compounds of Cr to Ni, VASP's U, which acts on other orbitals than our DFT code's, gave the d states 1 to 9 points more of the valence edge, in one made the lowest empty state another band's, and moved the d states' centre up by up to 0.4 eV and the anion's p down by up to 0.6 in the five where those were compared, while another choice of orbitals often changes a share by 10 to 60% of itself."}, "notes": ["Our DFT code projects the states on free atoms' orbitals, made orthogonal by Löwdin's method, and our own script averages over energy, so counts and shares are approximate.", "A shell's centre is the mean energy of the middle 80% of its filled states, over all its element's atoms, and its marks are the means around their 10% and 90% points. Its count includes its share of the bonds, so a formally empty shell has one too.", "What a shell has below the lowest energy that is counted, as in the 2s bands of N, O and F, is left out, so its count can be short.", "Energies are from the valence-band top, and states are counted down to −12 eV. A shell may have gaps between its marks, so its centre is a mean and needn't be a level. Weight in a distant band can pull a mark far out, and the centre too.", "The U lowers the filled states of the shell that it acts on and raises the empty ones, so these figures depend on its size.", "The shares of the highest filled and the lowest empty state are means over any states that are degenerate with them. Those within 0.3 eV can differ, since a flatter band nearby can outweigh that state.", "The rest of the states lies in shells that aren't named, such as most elements' outer s, or in no orbital, as between the atoms. Most metals' empty p shells aren't projected on, so their neighbours' counts and shares take in part of that weight.", "The remaining notes are on the crystal's structure and ground state.", "In our tests on oxides of divalent Mn or Ni, the gap in r²SCAN with a U was mostly too narrow, by up to 1.8 eV.", "r²SCAN+U can choose the wrong magnetic order, or give one to a crystal that really has none."], "values": {"filled_shells": {"Ni 3d": {"electrons_per_atom": 8.2, "centre_eV": -2.69, "lower_mark_eV": -4.9, "upper_mark_eV": -0.8}, "O 2p": {"electrons_per_atom": 5.4, "centre_eV": -2.37, "lower_mark_eV": -4.7, "upper_mark_eV": -0.5}}, "shares_within_0.3_eV_of_the_valence_band_top_percent": {"O 2p": 75, "Ni 3d": 23, "the rest": 2}, "shares_within_0.3_eV_of_the_conduction_band_bottom_percent": {"Ni 3d": 83, "O 2p": 13, "the rest": 4}, "shares_of_the_highest_filled_state_percent": {"O 2p": 77, "Ni 3d": 22, "the rest": 1}, "shares_of_the_lowest_empty_state_percent": {"Ni 3d": 82, "O 2p": 9, "the rest": 9}}, "structure": {"cell": {"a": 3.089, "c": 5.026}, "sites": [["Li", "2d", "1/3", "2/3", 0.3582], ["Ni", "1a", 0, 0, 0], ["O", "2d", "1/3", "2/3", 0.7652]], "relaxed_in": "r²SCAN+U (U = 2.4 eV on Ni)", "starting_structure": "a calculated one from the Materials Project"}, "ground_state": {"method": "r²SCAN+U", "program": "our DFT code", "energy_above_hull_meV_per_atom": 0, "magnetic_order": "antiferromagnetic"}, "run_times": {"this_property": ["Our DFT code, r²SCAN+U single point with density of states (10 atoms, 243 k-points, 2,646-point k-mesh for the density of states, spin-polarised): 16 s on 16 vCPUs (AMD EPYC)."]}}